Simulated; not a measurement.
{"film": "amorphous In–Ga–Zn oxide (In:Ga:Zn = 2:3:1)", "defect": "one added H", "method": "Plane-wave PAW DFT in VASP 6.6.1, with the potentials In_d, Ga_d_GW, Zn, O and H, at 450 eV, in a periodic amorphous cell of about 72 metal atoms, made self-consistent at the one k-point (¼, ¼, ¼). Each run begins with a rough one in PBEsol, which in a charged cell gives a BRMIX warning, as it starts from neutral atoms. Every run is a single point at a structure that r²SCAN relaxed in our DFT code, in a cell that a learned potential had quenched. A defect's structure is a minimum from a search about one site. It needn't be the lowest there, nor its charge the stable one. The cell has one defect for about 100 O, and a uniform background cancels any charge. Its O are matched to the perfect film's by the least movement, which also names any vacant site, and a distance from the defect is from the nearest of that site and its H. r²SCAN and LAK are meta-GGAs, and HSE06 is a screened hybrid. A shift is a core electron's binding energy, as XPS sees it, less its element's mean in the perfect cell. An initial-state shift has no hole, and is that of the depth of r²SCAN's 1s level, for the metals too. A shift with the hole comes from the cost in total energy of taking an electron from one atom's O 1s, In 3d, Ga 2p or Zn 2p shell and out of the cell, while the valence electrons relax, without spin, and the atoms and the other core electrons are held. That cost less the 1s level's depth is set against its mean over eight O, or two atoms of that metal, drawn at random from the perfect cell, and the difference is added to the initial-state shift. A defect's cell is aligned with the perfect one on the levels of the half of the atoms that lie furthest from the defect. The atoms described are any hydroxyl's O, the nearest metal to any H on metal and, where electrons are trapped, the nearby metal or pair of metals whose spheres gain most s electrons in r²SCAN. Beside an H, those must also match the metals that hold the electrons in our DFT code. If that leaves no O or no metal, the most changed one is added, which is that within 4 Å whose 1s level the defect moves most, up or down. In, Ga and Zn count as bonded to O within 2.65, 2.35 and 2.5 Å, and to H within 2.45, 2.2 and 2.25, and H to O within 1.3.", "film's_making": "The film is modelled by 8 cubic, periodic and stoichiometric cells of 174 atoms, with no surface and no hydrogen of their own. A learned potential cooled each from a melt, at 10 K/ps from 1,900 to 700 K, at no pressure. r²SCAN relaxed the cells to zero pressure, though a cube keeps a shear stress of about 1 GPa, and aged them: it put a vacancy (neutral, and +2) or a proton at each O, or a hydride beside each metal atom, relaxed, undid that and relaxed again, and kept any form that was over 0.04 eV lower with no O–O or metal–metal bond. A wider search can still find lower ones. A sputtered or ALD film isn't made so, and its structure may differ.", "known_errors": "An initial-state shift can have the wrong sign beside a defect: in our first 450 or so defects, r²SCAN's hole added 0.4 to 1.0 eV at a hydroxyl, and took 0.3 to 1.0 eV from a metal with trapped electrons, 0.2 ± 0.1 from a hydride's metal and 0.1 ± 0.2 from an O beside a vacancy. Beside a charged defect that was alone, with no free carriers, the shifts would be roughly 0.2 eV higher for each positive charge and lower for each negative one, which can be 100% of them, and that isn't added. The few drawn atoms leave the zero of the shifts with a hole unsure by about 0.04 eV, or 8% of a shift of 0.5 eV. In five defects' cells, a cutoff of 600 eV or four k-points moved r²SCAN's shifts by at most 0.01 eV, or 2% of their mean size. Between gases, such shifts were within about 5% of those of PySCF with all electrons, though each metal had only two or three gases. No larger cell was tried, and no second code has repeated a film.", "lab_check": "Against hydroxyls' measured O 1s shifts in eight crystalline hydroxides and oxyhydroxides, r²SCAN's were 14% (0.16 eV) off on average, mostly too small, which passes our bar of 25%. LAK's and HSE06's were 12% off. In amorphous InGaZnO₄, ZnGa₂O₄ and ZnAl₂O₄, seven separations of O 1s from a metal's line, less the same in that metal's own oxide, were 92% (0.23 eV) off in r²SCAN, which misses that bar, though the sources themselves scatter by 0.1 to 0.3 eV. The shifts of metal–metal bonds in GaSe and InSe had the right sign and were 33% too small, but are too few for a test. No shift at a vacancy or a hydride was checked.", "series": "XPS shifts: added H atoms in amorphous In–Ga–Zn oxide (In:Ga:Zn = 2:3:1)", "cell": {"name": "cell 8, site 164", "atoms_with_no_defect": "In24 Ga36 Zn12 O102", "side_Å": 12.92, "film's_density_g/cm³": 5.81}, "charge": "−1", "hydrogen_is": "H on metal", "atoms_within_4_Å_of_the_defect_or_described_below,_by_their_numbers_in_this_cell,_xyz_in_Å": "H 174: 0.00 0.00 0.00; Ga 40: -0.73 1.18 0.97; In 0: 0.70 -1.40 -1.48; O 138: -2.33 0.22 0.81; O 147: 1.76 -1.71 0.40; O 87: -0.01 2.44 -0.49; O 164: 0.12 0.70 2.69; Ga 39: 1.59 1.92 -1.26; O 130: 2.54 1.24 0.22; Zn 60: -2.48 -1.44 -0.14; O 101: 1.65 0.49 -2.38; O 140: -1.09 -2.54 -1.11; In 13: 0.80 -1.35 2.59; O 74: -0.78 -2.55 1.83; O 152: -0.47 -0.75 -3.16; Ga 31: 3.26 -0.52 0.50; O 115: -1.28 2.89 1.62; O 121: 2.84 -0.47 2.44; Ga 34: -0.82 -3.66 0.34; O 100: -3.27 -0.90 -1.79", "about_this_form": ["This form came from a search for H on metal, which usually isn't the lowest at this charge: in r²SCAN a hydroxyl beside a metal–metal bond is often lower.", "The film doesn't go back once this defect is undone, so its changes include a lasting rearrangement."], "atoms": [{"line": "O 1s of atom 164", "is": "the most changed O within 4 Å", "neighbours_(and_how_many_O_each_metal_has)": "Ga at 1.98 Å (4 O), In at 2.16 Å (6 O), In at 2.33 Å (5 O), In at 2.56 Å (6 O)", "from_the_defect_Å": 2.78, "in_the_perfect_film": "Ga at 1.81 Å (4 O), In at 2.18 Å (6 O), In at 2.24 Å (6 O)", "moved_from_there_Å": 2.53, "initial-state_shift_in_r²SCAN_eV": 0.21, "of_which_the_change_from_the_perfect_film_eV": 0.9, "shift_with_the_hole_eV": {"r²SCAN": -0.35, "LAK": -0.34, "HSE06": -0.37}}, {"line": "Ga 2p of atom 40", "is": "the nearest metal to an H on metal", "neighbours": "O at 1.88, 1.91, 1.98 and 2.06 Å; H at 1.70 Å; nearest metal Ga at 3.25 Å", "from_the_defect_Å": 1.7, "in_the_perfect_film": "O at 1.81, 1.83, 1.85 and 1.92 Å; nearest metal Ga at 3.14 Å", "moved_from_there_Å": 0.51, "initial-state_shift_in_r²SCAN_eV": 0.05, "of_which_the_change_from_the_perfect_film_eV": 0.15, "shift_with_the_hole_eV": {"r²SCAN": -0.16, "LAK": -0.17, "HSE06": -0.17}}], "other_atoms_within_4_Å": {"columns": "the atom (and its neighbours), its distance from the defect in Å, its initial-state shift in r²SCAN, and the change in that from the perfect film, in eV", "rows": ["In 0 (5 O and 1 H, was 6 O) 2.16 0.03 0.23", "O 138 (Ga2Zn) 2.48 -0.07 -0.03", "O 147 (In3Ga) 2.48 -0.07 0.18", "O 87 (Ga3) 2.49 0.19 -0.37", "Ga 39 (4 O) 2.80 0.11 -0.01", "O 130 (Ga3) 2.84 0.28 0.05", "Zn 60 (4 O) 2.87 -0.43 0.00", "O 101 (InGa3) 2.93 0.32 0.11", "O 140 (In2GaZn) 2.98 -0.06 0.04", "In 13 (6 O) 3.03 0.21 0.45", "O 74 (InGaZn) 3.23 -0.14 0.05", "O 152 (InGa2) 3.29 -0.43 -0.08", "Ga 31 (5 O) 3.34 -0.23 0.05", "O 115 (InGa2) 3.55 -0.23 -0.21", "O 121 (In2GaZn) 3.77 -0.30 0.09", "Ga 34 (4 O) 3.77 -0.45 0.09", "O 100 (InGaZn) 3.84 -0.82 0.17"]}, "initial-state_shifts_in_r²SCAN_of_the_cell's_102_O": {"mean_change_from_the_perfect_film_of_the_12_within_4_Å_eV": 0.08, "greatest_eV": {"here": 0.89, "at_the_same_sites_in_the_perfect_film": 0.98}, "number_over_+0.8_eV": {"here": 2, "at_the_same_sites_in_the_perfect_film": 3}}, "rough_addition_to_the_shifts_beside_the_defect_if_it_were_alone,_with_no_background_or_free_carriers,_as_a_point_charge_in_the_film's_calculated_static_permittivity_eV": -0.2, "mean_seconds_for_one_hole_on_16_vCPUs,_with_the_last_two_starting_from_r²SCAN's_orbitals": {"the start in PBEsol": 251, "r²SCAN": 398, "LAK": 440, "HSE06": 2376}, "run_times": ["r²SCAN ground state, with core levels and field gradients, in VASP, 2 runs (174 to 175 atoms): 685 to 974 s each on 16 vCPUs (AMD EPYC, Intel Xeon).", "single points with a core hole in r²SCAN, then LAK, then HSE06, in VASP, 2 runs (175 atoms): 3,209 to 3,727 s each on 16 vCPUs (Intel Xeon).", "LAK ground state, with core levels and field gradients, in VASP (175 atoms): 593 s on 16 vCPUs (AMD EPYC).", "HSE06 ground state, with core levels and field gradients, in VASP (175 atoms): 3,575 s on 16 vCPUs (AMD EPYC)."]}